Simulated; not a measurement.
{"formula": "MgCd3Te4", "space_group": "Amm2", "property": "large polarons", "method": {"name": "r²SCAN+rVV10, by Fröhlich's model and Feynman's solution of it, from the band masses, the Born charges and the vibrations at Γ, with the response to a field in r²SCAN", "program": "dft", "known_error": "In our tests on six simple semiconductors and halides, the electrons' coupling lay within 20% of the value that follows from measurements in five (listed by Devreese, arXiv:cond-mat/0004497) and was half of it in CuCl (whose measured phonon we took from memory), and holes, edges of d or f bands and compounds of Pb, Bi or Po weren't tested."}, "notes": ["Spin–orbit coupling is left out. Where an edge is made of the levels of Te, other than s levels, it can change that carrier's mass severalfold, and the other values change with the mass.", "Masses are in electron masses, at the polar phonons' energy from each band edge, and α is the Fröhlich coupling. The model leaves out short-range forces, which can trap a carrier whatever its α.", "The remaining notes are on the crystal's structure and ground state.", "The gap in r²SCAN+rVV10 is typically 20 to 30% too narrow, by our tests.", "With spin–orbit coupling a gap in r²SCAN+rVV10 is usually too narrow, so it needn't be nearer the real one than the gap without."], "values": {"electron_frohlich_coupling": 0.375, "electron_polaron_binding_meV": 8.4, "electron_polaron_mass_m_e": 0.13, "hole_frohlich_coupling": 0.842, "hole_polaron_binding_meV": 19, "hole_polaron_mass_m_e": 0.77, "mean_longitudinal_polar_phonon_meV": 22}, "structure": {"cell": {"a": 4.599, "b": 9.188, "c": 12.984}, "sites": [["Mg", "2a", 0, 0, 0], ["Cd", "2a", 0, 0, 0.4982], ["Cd", "4e", 0.5, 0.2489, 0.2491], ["Te", "2b", 0.5, 0, 0.1213], ["Te", "2b", 0.5, 0, 0.6239], ["Te", "4d", 0, 0.247, 0.8753]], "relaxed_in": "r²SCAN+rVV10", "starting_structure": "a calculated one, made by putting other elements into a structure from the Materials Project or the Crystallography Open Database and relaxing it with the learned potential PET-OMat"}, "ground_state": {"method": "r²SCAN+rVV10", "program": "dft", "energy_above_hull_meV_per_atom": 2, "magnetic_order": "none"}, "notes_on_the_results": {"notes": ["ε∞ is 6.71 and ε₀ is 9.49, and 1/ε∞ − 1/ε₀, as a mean over directions, is 0.0436. The longitudinal polar modes that screen most lie between 20 and 33 meV.", "Electrons, at Γ: the conductivity mass is 0.12, and α uses ⟨√m⟩² = 0.12. Summed over the polar modes, α is 0.37, and with a mean phonon of 22 meV the length √(ħ/2mω) is 38.2 Å. The polaron is bound by 8.4 meV, and its mass is 0.13.", "Holes, at Γ: the conductivity mass is 0.65, and α uses ⟨√m⟩² = 0.59, over 3 bands. Summed over the polar modes, α is 0.84, and with a mean phonon of 22 meV the length √(ħ/2mω) is 17.0 Å. The polaron is bound by 19.0 meV, and its mass is 0.77. With the band's anisotropy, the coupling adds to the polaron's mass, to first order, as α = 0.96 would in a round band. By direction and band, the masses run from about 0.11 to 2.4 or more, so one mass stands for them only roughly.", "Each band within 0.12 eV of an edge is calculated out to 0.4 Å⁻¹ from it, and interpolated smoothly between the calculated directions. The conductivity mass is from the carriers' mean squared speed in those bands, by Boltzmann's weights. Their kT is set to two fifths of the phonons' energy, so that a parabolic band's current would be carried at that energy.", "For the coupling and the range of masses, a band is taken as a parabola in each direction, which understates α and the polaron's mass where it flattens further out. Where it doesn't reach the phonons' energy, the parabola is fitted where it comes nearest to that, and is rough. In the coupling, a split-off band counts by its Boltzmann factor at 300 K, or is left out if it's over 0.04 eV away and flat in some direction. A polaron's mass is the conductivity mass times the factor that Feynman's whole solution gives for the ellipsoid that best fits its band."]}, "run_times": {"this_property": ["r²SCAN+rVV10 finite-difference Γ-point phonons with their ground state (8 atoms, 54 k-points): 4.1 min on 16 vCPUs (AMD EPYC).", "r²SCAN DFPT permittivity and Born charges with their ground state (8 atoms, 54 k-points, 360-point k-mesh for the field's response in a reduced basis): 2.7 min on 16 vCPUs (AMD EPYC).", "r²SCAN+rVV10 single point with band energies, 2 runs (8 atoms, 32 k-points): 11 s (bands at 1 k-point) and 27 s (bands at 56 k-points) on 4 vCPUs (AMD EPYC).", "Together these used 1.9 vCPU-hours."]}}